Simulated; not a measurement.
{"formula": "Rb2Na2SeS", "space_group": "P4mm", "property": "effective masses", "method": {"name": "r²SCAN+rVV10 without spin–orbit coupling or phonons, as the bare bands' conductivity masses, averaged over each edge's carriers at 300 K", "program": "The DFT code and BoltzTraP2 26.3.1", "known_error": "In our tests against HSE06 with spin–orbit coupling, r²SCAN's mean masses were 8% off for the electrons of 12 semiconductors and 13% off for the holes of nine, which were mostly too light."}, "notes": ["A carrier's mass is the harmonic mean over directions.", "The distance to the next band is the least at one k-point, among the states within 0.1 eV of the edge.", "Spin–orbit coupling splits a degenerate valence top, and can make the holes' density-of-states mass lighter.", "The remaining notes are on the crystal's structure and ground state.", "The gap in r²SCAN+rVV10 is typically 20 to 30% too narrow, by our tests."], "values": {"electron_mass_mₑ": 0.29, "electron_masses_by_direction_mₑ": {"in the ab plane": 0.29, "along c": 0.28}, "electron_density_of_states_mass_mₑ": 0.28, "effective_density_of_conduction_states_at_300_K_per_cm3": 3.7e+18, "conduction_bottom_at": "Γ", "distance_to_the_next_conduction_band_eV": 1.11, "hole_mass_mₑ": 2.1, "hole_masses_by_direction_mₑ": {"in the ab plane": 1.5, "along c": 9.6}, "hole_density_of_states_mass_mₑ": 4.0, "effective_density_of_valence_states_at_300_K_per_cm3": 2e+20, "valence_top_at": "Z", "distance_to_the_next_valence_band_eV": 0.0}, "structure": {"cell": {"a": 4.747, "c": 7.662}, "sites": [["Rb", "1a", 0, 0, 0], ["Rb", "1b", 0.5, 0.5, 0.2992], ["Na", "2c", 0.5, 0, 0.662], ["Se", "1a", 0, 0, 0.4461], ["S", "1b", 0.5, 0.5, 0.8608]], "relaxed_in": "r²SCAN+rVV10", "starting_structure": "a calculated one from the Open Quantum Materials Database"}, "ground_state": {"method": "r²SCAN+rVV10", "program": "dft", "energy_above_hull_meV_per_atom": 4, "magnetic_order": "none"}, "notes_on_the_results": {"notes": ["Two bands meet at the valence top, to within 5 meV."]}, "run_times": {"this_property": ["r²SCAN+rVV10 single point with band energies, 3 runs (6 atoms, 75 k-points): from 9 s (bands at 40 k-points) to 15 s (bands at 135 k-points) on 4 vCPUs (AMD EPYC), summing to 34 s.", "r²SCAN+rVV10 single point with band energies, 3 runs (6 atoms, 75 k-points): from 6 s (bands at 161 k-points) to 10 s (bands at 320 k-points) on 16 vCPUs (AMD EPYC), summing to 24 s.", "BoltzTraP2, band interpolation and Boltzmann transport (6 atoms, 6 bands, 348 irreducible k-points): 10 s on 4 vCPUs (AMD EPYC).", "Together these used 9.3 vCPU-minutes."]}}